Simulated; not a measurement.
{"material": "amorphous SiO₂/largely crystalline HfO₂ with an oxide layer of 50% Be and 50% Ce", "family": "dipole layers between amorphous silica and largely crystalline hafnia", "design": {"dopant": "Be", "codopant": "Ce", "share": 50}, "added_cations_1e14_per_cm2": {"Be": 3.63, "Ce": 3.63}, "method": "Learned potentials made this structure. NEP89 quenched the two films, and PET-MAD relaxed them, and then, with every mass set to 25 u, melted the middle of the stack at 5000 K, held it at 3200 K for 4.5 ps, cooled it to 1400 K in 9 ps and then to 100 K, and relaxed it. r²SCAN at 500 eV (PAW, Γ point, dipole correction) then relaxed it for up to 12 steps, towards 0.12 eV/Å. Atoms tagged 0 stayed where the potentials put them, and those tagged 2 moved as one body. The undoped stacks' and crystalline oxides' values were calculated beforehand in the DFT code, with the same PAW files. A threshold shift is the vacuum step of a blank, which is the same stack with a layer of HfO₂, less this stack's.", "check_against_measurements": "This method missed its check: for six elements, differences between mean shifts were 0.32 V off, where 0.25 was allowed and predicting no change gives 0.44. That supports a large change's direction, and not its size. The other quantities are unchecked. No measured shift was compared for Be. No measured shift was compared for Ce.", "limits": "There is no silicon channel, gate metal or fixed charge, and the layer was put at the interface by hand. The potentials have no explicit long-range electrostatics. PET-MAD's energies favour large dipoles more than r²SCAN's do, so it probably exaggerates differences between layers. The slab's free faces can set its gap. The melt's height is fixed by an assumed volume for each oxide, which the added thickness mostly repeats.", "note": "This is one small glass. Its step scatters from glass to glass by 0.6 to 1.2 V, depending on the layer, so only the mean of many is a prediction. A state's shares are as the DFT code divides it among the atoms, and another division would give other shares.", "zero_of_the_shifts": "The blank only adds HfO₂ to HfO₂, which should shift nothing, yet its vacuum step lies 0.26 ± 0.05 V from that of the stack with no layer, for an unknown cause. So the zero of these shifts is unsure by about that much, and those from the blank were mostly more negative than the measured ones.", "threshold_shift_of_all_cells_V": {"mean": -0.338, "standard_error": 0.061, "cells": 125, "mean_from_the_stack_with_no_layer": -0.088}, "r2SCAN": {"vacuum_step_hafnia_less_silica_eV": -2.146, "slab_gap_eV": 1.407, "highest_filled_state_shares": {"O": 0.94, "Si": 0.03, "Hf": 0.0, "Be": 0.03, "Ce": 0.0}, "lowest_empty_state_shares": {"O": 0.04, "Si": 0.0, "Hf": 0.0, "Be": 0.0, "Ce": 0.96}, "threshold_shift_V": 0.485, "largest_force_left_eV_per_angstrom": 0.341, "dopants": {"Be": {"effective_coordination_number": 2.92, "oxygen_bond_angstrom": 1.554, "share_of_its_oxygens_on_Si": 0.73, "share_of_its_oxygens_on_Hf": 0.27}, "Ce": {"effective_coordination_number": 5.0, "oxygen_bond_angstrom": 2.246, "share_of_its_oxygens_on_Si": 0.5, "share_of_its_oxygens_on_Hf": 0.61}}, "Si_O_Si_bridges": 37, "oxygens_on_one_Si": 23, "O_O_bonds": 0}, "structure_from_the_learned_potentials": {"cell_angstrom": [10.5, 10.5, 29.0], "elements": "O O O O O O Si O O O O Si O Si O O O O O O Si Si O O O Si O O Si Si O O Si O O O Si Si O O O Si O Si O Si O O O O O Si Si Si O O Si Si O Si O Si O Si O O O Si O O O Si O Hf Hf O O Hf O Hf Hf O O Hf O O Hf O O O O O Hf Hf Hf O O O O O O Hf O Hf O O O Hf O Hf O Hf Hf Hf O O Hf O O O O O O Hf O O O O O O O O Hf O O O Hf Hf O O Hf Hf O O O Be O O Ce O Ce Be Ce O O O Ce O O Be O O O Be", "tags": "01110010100100101010101110010100001011001011010001100111001001001101110112221122112222222111111122212222122211122111112121111222112112212122211111111111111111111111", "positions_angstrom": [[5.513, 0.102, 5.796], [9.987, 0.608, 10.145], [2.693, 5.642, 13.236], [6.326, 6.927, 10.489], [1.048, 9.253, 6.559], [4.401, 6.578, 8.684], [4.27, 3.755, 9.893], [0.268, 1.223, 5.754], [9.217, 3.848, 13.316], [9.171, 1.807, 7.741], [7.974, 6.078, 5.626], [0.54, 5.676, 16.261], [6.774, 4.021, 6.605], [9.333, 6.546, 8.368], [6.629, 1.923, 12.428], [2.059, 8.61, 8.873], [9.62, 8.096, 12.44], [5.366, 3.629, 8.686], [9.389, 6.691, 9.961], [2.837, 3.448, 9.246], [5.18, 7.643, 9.606], [8.251, 4.642, 6.405], [4.577, 2.628, 11.049], [8.061, 6.078, 12.273], [4.685, 3.48, 13.554], [6.03, 10.327, 8.81], [4.247, 4.987, 6.642], [6.452, 0.203, 10.323], [10.263, 1.562, 8.893], [2.45, 8.393, 10.415], [8.074, 7.434, 7.813], [4.642, 2.486, 6.387], [9.298, 1.867, 6.121], [9.106, 3.44, 5.683], [1.064, 10.263, 13.554], [2.879, 0.58, 6.295], [10.001, 3.186, 14.523], [2.582, 5.525, 11.624], [4.71, 0.629, 8.269], [7.489, 8.835, 5.7], [8.118, 10.307, 12.44], [4.408, 0.924, 6.679], [1.979, 6.993, 11.141], [6.692, 0.384, 11.936], [7.22, 0.104, 7.756], [5.582, 3.13, 12.264], [5.75, 8.758, 8.573], [9.016, 5.047, 7.794], [2.831, 7.26, 6.739], [1.756, 1.694, 11.08], [1.77, 9.659, 11.141], [1.318, 0.357, 6.675], [1.547, 7.996, 7.465], [1.574, 3.114, 10.273], [3.949, 5.129, 10.796], [1.5, 4.374, 11.291], [7.268, 7.373, 6.38], [4.265, 6.544, 7.062], [5.171, 5.666, 15.742], [5.257, 3.793, 7.074], [1.049, 0.831, 8.212], [6.494, 5.985, 11.822], [5.643, 7.14, 6.42], [7.098, 10.354, 6.144], [7.609, 5.276, 14.844], [4.085, 8.391, 10.557], [0.276, 7.023, 7.748], [8.584, 9.023, 13.339], [6.353, 4.387, 11.604], [0.239, 3.04, 9.39], [8.124, 0.929, 5.482], [6.787, 5.823, 16.07], [2.283, 4.513, 19.866], [0.497, 1.932, 23.087], [0.498, 7.187, 23.085], [5.75, 3.086, 23.508], [7.318, 7.339, 16.511], [5.976, 3.232, 18.231], [9.252, 8.337, 23.51], [9.249, 9.772, 21.981], [0.356, 0.208, 19.015], [9.079, 10.34, 19.904], [2.243, 8.335, 23.511], [7.497, 7.189, 23.09], [7.497, 0.683, 21.5], [3.997, 0.683, 21.498], [2.248, 4.522, 21.988], [5.748, 8.337, 23.518], [9.248, 5.895, 23.458], [5.892, 4.745, 19.894], [4.205, 4.512, 17.969], [6.57, 2.445, 16.58], [5.219, 8.33, 13.622], [3.686, 4.708, 14.807], [6.361, 8.849, 18.164], [4.805, 8.332, 15.525], [7.501, 3.409, 21.694], [3.998, 5.934, 21.503], [0.501, 5.926, 21.506], [3.202, 8.717, 13.247], [0.499, 3.4, 21.696], [3.997, 7.185, 23.09], [5.745, 0.645, 23.455], [2.247, 9.77, 21.98], [2.103, 1.236, 18.088], [0.498, 8.65, 21.687], [2.251, 5.893, 23.46], [5.749, 4.526, 21.984], [10.474, 9.425, 17.566], [3.863, 0.308, 19.269], [7.897, 7.815, 19.016], [5.747, 9.774, 21.986], [9.252, 4.524, 21.987], [7.563, 5.946, 19.349], [5.244, 7.169, 18.582], [9.288, 5.052, 19.792], [2.612, 3.215, 17.886], [5.794, 9.945, 19.812], [2.246, 3.082, 23.516], [9.976, 1.618, 17.95], [3.998, 3.408, 21.699], [1.807, 8.956, 15.708], [2.374, 6.946, 18.866], [4.009, 5.847, 19.406], [4.355, 2.186, 18.838], [9.247, 0.642, 23.454], [3.999, 8.657, 21.701], [0.497, 0.676, 21.502], [7.717, 9.94, 17.067], [2.146, 6.058, 15.83], [7.497, 5.936, 21.506], [10.265, 6.567, 17.554], [9.24, 8.223, 16.516], [9.248, 3.085, 23.513], [5.746, 5.895, 23.458], [9.402, 9.305, 14.759], [7.498, 1.939, 23.083], [0.702, 5.762, 19.252], [7.497, 8.657, 21.699], [2.246, 0.64, 23.452], [3.997, 1.935, 23.084], [8.216, 1.395, 16.996], [2.178, 9.902, 19.875], [10.38, 4.383, 15.565], [5.39, 6.498, 12.878], [9.104, 6.949, 11.413], [10.335, 6.925, 15.241], [7.202, 8.338, 13.752], [3.284, 7.933, 16.829], [4.394, 9.662, 17.739], [3.038, 0.476, 12.787], [7.862, 0.828, 19.984], [1.071, 0.713, 15.519], [7.382, 1.899, 18.965], [9.246, 1.951, 15.356], [0.897, 2.39, 14.2], [1.182, 8.066, 13.758], [5.396, 10.154, 12.644], [3.089, 0.799, 14.73], [0.853, 0.4, 10.767], [2.945, 3.299, 15.98], [7.065, 5.01, 17.55], [1.096, 4.588, 17.668], [8.353, 5.063, 13.538]]}, "structure_after_r2SCAN": {"cell_angstrom": [10.5, 10.5, 29.0], "elements": "O O O O O O Si O O O O Si O Si O O O O O O Si Si O O O Si O O Si Si O O Si O O O Si Si O O O Si O Si O Si O O O O O Si Si Si O O Si Si O Si O Si O Si O O O Si O O O Si O Hf Hf O O Hf O Hf Hf O O Hf O O Hf O O O O O Hf Hf Hf O O O O O O Hf O Hf O O O Hf O Hf O Hf Hf Hf O O Hf O O O O O O Hf O O O O O O O O Hf O O O Hf Hf O O Hf Hf O O O Be O O Ce O Ce Be Ce O O O Ce O O Be O O O Be", "tags": "01110010100100101010101110010100001011001011010001100111001001001101110112221122112222222111111122212222122211122111112121111222112112212122211111111111111111111111", "positions_angstrom": [[5.513, 0.102, 5.796], [10.013, 0.612, 10.162], [2.843, 5.63, 13.226], [6.356, 6.961, 10.419], [1.048, 9.253, 6.559], [4.401, 6.578, 8.684], [4.273, 3.77, 9.883], [0.268, 1.223, 5.754], [9.541, 4.102, 12.962], [9.171, 1.807, 7.741], [7.974, 6.078, 5.626], [0.875, 5.848, 16.11], [6.774, 4.021, 6.605], [9.333, 6.546, 8.368], [6.725, 1.978, 12.368], [2.059, 8.61, 8.873], [9.746, 8.222, 12.346], [5.366, 3.629, 8.686], [9.454, 6.736, 9.941], [2.837, 3.448, 9.246], [5.173, 7.656, 9.59], [8.251, 4.642, 6.405], [4.626, 2.68, 11.084], [8.13, 6.234, 12.174], [4.914, 3.623, 13.556], [6.03, 10.327, 8.81], [4.247, 4.987, 6.642], [6.486, 0.237, 10.308], [10.263, 1.562, 8.893], [2.458, 8.365, 10.396], [8.074, 7.434, 7.813], [4.642, 2.486, 6.387], [9.298, 1.867, 6.121], [9.106, 3.44, 5.683], [1.317, 10.613, 13.414], [2.879, 0.58, 6.295], [10.329, 3.493, 14.184], [2.636, 5.52, 11.637], [4.71, 0.629, 8.269], [7.489, 8.835, 5.7], [8.269, 10.423, 12.405], [4.408, 0.924, 6.679], [2.021, 6.99, 11.167], [6.827, 0.435, 11.896], [7.22, 0.104, 7.756], [5.71, 3.218, 12.234], [5.75, 8.758, 8.573], [9.016, 5.047, 7.794], [2.831, 7.26, 6.739], [1.819, 1.678, 11.001], [1.774, 9.605, 11.181], [1.318, 0.357, 6.675], [1.547, 7.996, 7.465], [1.576, 3.128, 10.261], [3.99, 5.145, 10.782], [1.546, 4.381, 11.286], [7.268, 7.373, 6.38], [4.265, 6.544, 7.062], [5.524, 5.794, 15.479], [5.257, 3.793, 7.074], [1.049, 0.831, 8.212], [6.563, 6.081, 11.767], [5.643, 7.14, 6.42], [7.098, 10.354, 6.144], [7.962, 5.29, 14.663], [4.088, 8.437, 10.544], [0.276, 7.023, 7.748], [8.735, 9.131, 13.291], [6.462, 4.473, 11.56], [0.23, 3.042, 9.403], [8.124, 0.929, 5.482], [7.113, 5.928, 15.815], [2.695, 4.643, 19.612], [0.914, 2.103, 22.815], [0.914, 7.358, 22.814], [6.167, 3.256, 23.237], [7.607, 7.459, 16.178], [6.442, 3.376, 17.948], [9.668, 8.507, 23.238], [9.665, 9.942, 21.71], [0.806, 0.231, 18.798], [9.51, 10.531, 19.632], [2.659, 8.505, 23.24], [7.914, 7.359, 22.818], [7.914, 0.853, 21.229], [4.413, 0.853, 21.227], [2.664, 4.692, 21.717], [6.165, 8.507, 23.246], [9.665, 6.065, 23.187], [6.291, 4.94, 19.618], [4.597, 4.679, 17.655], [6.919, 2.571, 16.283], [5.402, 8.392, 13.75], [3.918, 4.842, 14.76], [6.484, 8.94, 17.505], [5.236, 8.498, 15.736], [7.918, 3.58, 21.422], [4.414, 6.104, 21.232], [0.917, 6.096, 21.234], [3.4, 8.799, 13.325], [0.916, 3.57, 21.424], [4.414, 7.355, 22.818], [6.161, 0.815, 23.184], [2.663, 9.94, 21.708], [2.474, 1.487, 18.106], [0.914, 8.82, 21.415], [2.667, 6.063, 23.188], [6.166, 4.696, 21.712], [11.02, 9.138, 17.704], [4.321, 0.534, 19.102], [8.276, 7.971, 18.476], [6.164, 9.944, 21.714], [9.668, 4.694, 21.716], [7.977, 6.152, 19.077], [5.537, 7.39, 18.376], [9.646, 5.171, 19.576], [3.01, 3.399, 17.816], [6.186, 10.128, 19.47], [2.662, 3.252, 23.245], [10.514, 1.335, 17.296], [4.415, 3.578, 21.428], [2.053, 9.526, 15.626], [2.702, 7.068, 18.689], [4.419, 5.994, 19.126], [4.835, 2.386, 18.602], [9.663, 0.813, 23.182], [4.415, 8.827, 21.429], [0.914, 0.846, 21.23], [8.078, 10.075, 16.77], [2.498, 6.285, 15.839], [7.913, 6.106, 21.234], [10.48, 6.555, 17.417], [9.537, 8.341, 16.557], [9.665, 3.255, 23.242], [6.162, 6.065, 23.186], [9.626, 9.413, 14.649], [7.915, 2.109, 22.811], [1.051, 5.878, 19.039], [7.913, 8.827, 21.427], [2.663, 0.81, 23.18], [4.413, 2.105, 22.813], [8.601, 1.506, 16.608], [2.645, 9.972, 19.606], [10.73, 4.652, 15.264], [5.496, 6.633, 12.837], [9.191, 7.07, 11.356], [10.741, 7.213, 15.22], [7.37, 8.42, 13.682], [3.199, 8.379, 16.829], [4.617, 9.959, 17.488], [3.355, 0.533, 12.446], [8.233, 0.928, 19.671], [1.582, 1.324, 15.29], [7.922, 2.056, 18.608], [9.608, 2.257, 15.018], [1.268, 2.793, 13.836], [1.267, 8.49, 13.622], [5.595, 10.144, 12.64], [3.543, 1.116, 14.285], [0.861, 0.402, 10.812], [3.109, 3.329, 15.853], [7.447, 5.176, 17.312], [1.402, 4.664, 17.475], [8.558, 5.184, 13.29]]}, "run_times": ["melt and quench of 2 cells with the learned potential PET-MAD, 64 runs (164 atoms): 2,115 to 5,025 s each on 4 vCPUs (AMD EPYC, Intel Xeon).", "r²SCAN relaxation, 128 runs (164 atoms): 393 to 2,494 s each on 16 vCPUs (AMD EPYC, Intel Xeon).", "HSE06 single point, 4 runs (164 atoms): 397 to 763 s each on 16 vCPUs (AMD EPYC)."]}